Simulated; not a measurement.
{"material": "amorphous Al₂O₃ on InSb", "family": "amorphous insulators on silicon, germanium and other cubic channels", "design": {"channel": "InSb", "host": "Al", "guest": null, "share": 0.2, "nitrogen": 0}, "what": "one periodic stack of amorphous Al₂O₃ and InSb(001), with two interfaces", "formula": "Al86In48O141Sb40", "method": "A stack is periodic, with two abrupt interfaces on InSb(001), and has no native oxide, interlayer, hydrogen or fixed charge. Both of the channel's faces end in In. The insulator has just enough extra anions to take the electrons of the faces' cut bonds. The insulator was melted and quenched between the faces by the learned potential PET-MAD, with every mass set to 25 u, under restraints that keep the channel whole, its back bonds free of anions, the anions apart and the film unpolarised. Then r²SCAN relaxed it for up to about eight steps at one k-point, with the channel's inner planes held, and lined up the two sides by the potentials at their atoms. The insulator's edges are medians over 6 cells of the glass alone, which PET-MAD quenched and r²SCAN relaxed. They are from PBE0 with 1/ε∞ of exact exchange, in one snapshot of PET-MAD's zero-point and 300 K vibrations. The channel's edges are HSE06's at r²SCAN's lattice, with the valence edge raised as spin–orbit coupling raises r²SCAN's. The code is our DFT code, but for the channel's lattice and spin–orbit shift and the glass's ε∞, which are VASP's.", "check_against_measurements": {"summary": "This method failed its check, against internal photoemission from one group on 12 channels and photoemission from seven groups on silicon. Between channels, a change in the insulator's conduction edge over the channel's valence edge was 0.68 eV off (root mean square), where 0.5 was allowed and predicting no change gives 0.70. A change of insulator was 0.69 eV off for electrons, against 0.64, and 0.87 for holes, against 0.92. Without silica, both were about twice as far off as predicting no change. Against internal photoemission, the conduction edges of insulators other than silica lay 0.5 eV too low on silicon, on average, and 0.5 eV too high on germanium. Barriers for holes were 0.7 eV too high on average, and Al₂O₃'s and HfO₂'s on silicon 0.9 to 2.3 eV too high. Nine of the alloy channels weren't compared, SiGe among them. The channel's gap, which the barrier for electrons subtracts, is unchecked, as are the density, the permittivity and the bonds.", "properties": {}}, "caveats": ["The potential feels no long-range field, and it sets where the ions near the interface end up, and so the interface's dipole. Melting eight pairs again in r²SCAN moved their mean barriers by up to 0.7 eV, and the standard errors leave that out.", "A stack has a gap if r²SCAN gives it over 0.3 eV at its one k-point. The others are averaged in, and the mean is unsound if they are the majority.", "By our own rule, a cell is partly crystallised if its cations' strongest Bragg peak is over half a perfect crystal's. Glassy ones have 0.15 to 0.4 of it, and some lie between.", "The hybrid's gaps of these glasses can miss those of real films by about 2 eV either way. Silica's is 9.9 eV against a measured 8.9 (Afanas'ev and Stesmans, 2000)."], "caution": "Some of these results are doubtful; see the notes after them.", "against_photoemission": "In this design's mean, the insulator's conduction edge over the channel's valence edge is 0.39 eV above one group's measured value, and the barrier for holes is 0.81 eV above what follows from that group's gap of the insulator.", "this_stack": {"electron_barrier_ev": 3.449, "hole_barrier_ev": 3.784, "r2scan_gap_at_one_k_point_ev": 0.938}, "mean_of_all_stacks": {"electron_barrier_ev": 3.418, "hole_barrier_ev": 3.815, "percent_with_a_gap": 100.0}, "partly_crystallised": false, "strongest_bragg_peak_of_the_cations": 0.141, "mean_atom_of_the_channel_faces": {"bonds_to_insulator_anions": 2.375, "bonds_to_insulator_cations": 0.688, "bonds_along_the_face": 0.0, "share_with_under_four_bonds": 0.0}, "largest_force_left_ev_angstrom": 0.08, "quench_ps": 13.8, "structure_from_learned_potential": {"lattice_angstrom": [[13.113, 0.0, 0.0], [0.0, 13.113, 0.0], [0.0, 0.0, 34.285]], "sites_fractional": [["In", 0.9965, 0.9362, 0.4752], ["In", 0.2255, 0.2373, 0.4592], ["In", 0.023, 0.494, 0.4895], ["In", 0.303, 0.7853, 0.4809], ["In", 0.5275, 0.0024, 0.4829], ["In", 0.7993, 0.2772, 0.4586], ["In", 0.5385, 0.541, 0.4624], ["In", 0.754, 0.7659, 0.4864], ["Sb", 0.1208, 0.3936, 0.4236], ["Sb", 0.3753, 0.1074, 0.4292], ["Sb", 0.1427, 0.8533, 0.4276], ["Sb", 0.3787, 0.6393, 0.4258], ["Sb", 0.6329, 0.3779, 0.4226], ["Sb", 0.9024, 0.1083, 0.4307], ["Sb", 0.6453, 0.8855, 0.4302], ["Sb", 0.8809, 0.6235, 0.4407], ["In", 0.0049, 0.2533, 0.3805], ["In", 0.2469, 0.9972, 0.3808], ["In", 0.9961, 0.7395, 0.3846], ["In", 0.2583, 0.5085, 0.3797], ["In", 0.4911, 0.242, 0.3826], ["In", 0.7589, 0.0083, 0.381], ["In", 0.5113, 0.7649, 0.3826], ["In", 0.764, 0.5128, 0.3824], ["Sb", 0.125, 0.125, 0.3347], ["Sb", 0.375, 0.375, 0.3347], ["Sb", 0.125, 0.625, 0.3347], ["Sb", 0.375, 0.875, 0.3347], ["Sb", 0.625, 0.125, 0.3347], ["Sb", 0.875, 0.375, 0.3347], ["Sb", 0.625, 0.625, 0.3347], ["Sb", 0.875, 0.875, 0.3347], ["In", 0.0, 0.0, 0.2869], ["In", 0.25, 0.25, 0.2869], ["In", 0.0, 0.5, 0.2869], ["In", 0.25, 0.75, 0.2869], ["In", 0.5, 0.0, 0.2869], ["In", 0.75, 0.25, 0.2869], ["In", 0.5, 0.5, 0.2869], ["In", 0.75, 0.75, 0.2869], ["Sb", 0.125, 0.375, 0.239], ["Sb", 0.375, 0.125, 0.239], ["Sb", 0.125, 0.875, 0.239], ["Sb", 0.375, 0.625, 0.239], ["Sb", 0.625, 0.375, 0.239], ["Sb", 0.875, 0.125, 0.239], ["Sb", 0.625, 0.875, 0.239], ["Sb", 0.875, 0.625, 0.239], ["In", 0.0, 0.25, 0.1912], ["In", 0.25, 0.0, 0.1912], ["In", 0.0, 0.75, 0.1912], ["In", 0.25, 0.5, 0.1912], ["In", 0.5, 0.25, 0.1912], ["In", 0.75, 0.0, 0.1912], ["In", 0.5, 0.75, 0.1912], ["In", 0.75, 0.5, 0.1912], ["Sb", 0.125, 0.125, 0.1434], ["Sb", 0.375, 0.375, 0.1434], ["Sb", 0.125, 0.625, 0.1434], ["Sb", 0.375, 0.875, 0.1434], ["Sb", 0.625, 0.125, 0.1434], ["Sb", 0.875, 0.375, 0.1434], ["Sb", 0.625, 0.625, 0.1434], ["Sb", 0.875, 0.875, 0.1434], ["In", 0.9983, 0.0, 0.0975], ["In", 0.2571, 0.2427, 0.0954], ["In", 0.0007, 0.4992, 0.0973], ["In", 0.2448, 0.7538, 0.0957], ["In", 0.5008, 0.0034, 0.0939], ["In", 0.7325, 0.2645, 0.0969], ["In", 0.509, 0.4918, 0.0965], ["In", 0.7434, 0.7567, 0.0936], ["Sb", 0.1266, 0.3715, 0.0525], ["Sb", 0.3926, 0.1407, 0.0434], ["Sb", 0.1147, 0.876, 0.0485], ["Sb", 0.3779, 0.6205, 0.0564], ["Sb", 0.6335, 0.3918, 0.0414], ["Sb", 0.8585, 0.1264, 0.0597], ["Sb", 0.6277, 0.8871, 0.0411], ["Sb", 0.8684, 0.6137, 0.0489], ["In", 0.9804, 0.2541, 0.0157], ["In", 0.2776, 0.979, 0.0129], ["In", 0.017, 0.7142, 0.0067], ["In", 0.2469, 0.506, 0.0097], ["In", 0.4859, 0.3102, 0.9895], ["In", 0.7451, 0.0425, 0.9986], ["In", 0.4807, 0.7551, 0.0078], ["In", 0.8058, 0.4746, 0.9902], ["O", 0.3286, 0.7157, 0.6752], ["Al", 0.189, 0.2842, 0.746], ["Al", 0.2602, 0.0367, 0.7016], ["O", 0.0632, 0.9756, 0.5294], ["Al", 0.3133, 0.5546, 0.8558], ["O", 0.9568, 0.0294, 0.7785], ["O", 0.9733, 0.9354, 0.8518], ["O", 0.5589, 0.0356, 0.6282], ["Al", 0.1011, 0.1018, 0.5386], ["Al", 0.7037, 0.5143, 0.9181], ["O", 0.2282, 0.9406, 0.7363], ["Al", 0.2726, 0.9979, 0.8321], ["Al", 0.0426, 0.1182, 0.6641], ["O", 0.2828, 0.6893, 0.8444], ["O", 0.1396, 0.6138, 0.893], ["O", 0.9931, 0.9, 0.6438], ["O", 0.0417, 0.0317, 0.9196], ["Al", 0.0659, 0.6732, 0.5791], ["Al", 0.5861, 0.6052, 0.5372], ["O", 0.0236, 0.5632, 0.5495], ["O", 0.9473, 0.5391, 0.8842], ["O", 0.7337, 0.0118, 0.5961], ["O", 0.168, 0.3879, 0.7138], ["Al", 0.9091, 0.4474, 0.6638], ["Al", 0.7293, 0.5975, 0.7898], ["Al", 0.8408, 0.2061, 0.6773], ["Al", 0.4706, 0.3161, 0.8868], ["O", 0.3386, 0.5283, 0.7454], ["Al", 0.98, 0.7861, 0.8447], ["O", 0.6151, 0.0717, 0.6943], ["O", 0.1409, 0.0288, 0.6722], ["O", 0.6786, 0.8068, 0.7027], ["Al", 0.9479, 0.4828, 0.579], ["O", 0.4877, 0.2306, 0.6601], ["Al", 0.427, 0.2319, 0.5185], ["O", 0.1993, 0.0627, 0.5687], ["O", 0.5133, 0.2559, 0.9309], ["Al", 0.1281, 0.1143, 0.9476], ["O", 0.3985, 0.0214, 0.8295], ["Al", 0.919, 0.0372, 0.8263], ["O", 0.6915, 0.7084, 0.818], ["O", 0.8721, 0.3263, 0.9818], ["O", 0.6126, 0.4921, 0.5647], ["O", 0.1786, 0.2205, 0.9278], ["O", 0.0774, 0.2353, 0.6396], ["Al", 0.8722, 0.2044, 0.8664], ["O", 0.6971, 0.174, 0.9637], ["Al", 0.1955, 0.7306, 0.8815], ["O", 0.3744, 0.0374, 0.6098], ["O", 0.5157, 0.3286, 0.5322], ["O", 0.7436, 0.2675, 0.7062], ["Al", 0.1926, 0.297, 0.6261], ["Al", 0.8981, 0.9736, 0.6245], ["Al", 0.4215, 0.7079, 0.5789], ["O", 0.3922, 0.5091, 0.6699], ["Al", 0.7012, 0.3551, 0.8604], ["O", 0.148, 0.6522, 0.6164], ["Al", 0.0711, 0.5441, 0.8579], ["O", 0.2006, 0.8936, 0.6105], ["O", 0.4053, 0.1675, 0.5619], ["Al", 0.5706, 0.224, 0.8047], ["O", 0.5751, 0.6649, 0.6556], ["Al", 0.3034, 0.0176, 0.9135], ["Al", 0.4384, 0.6359, 0.6657], ["O", 0.2048, 0.9987, 0.8771], ["O", 0.0919, 0.2626, 0.781], ["Al", 0.775, 0.7961, 0.8427], ["Al", 0.3182, 0.4473, 0.9315], ["O", 0.4481, 0.7051, 0.7948], ["O", 0.9122, 0.8224, 0.5037], ["O", 0.931, 0.3401, 0.5058], ["Al", 0.686, 0.0271, 0.6506], ["O", 0.337, 0.4499, 0.565], ["Al", 0.2532, 0.3667, 0.5418], ["O", 0.604, 0.5495, 0.8025], ["O", 0.1668, 0.0519, 0.804], ["Al", 0.9326, 0.0835, 0.9433], ["Al", 0.4733, 0.0997, 0.8575], ["O", 0.4719, 0.4081, 0.6097], ["O", 0.3871, 0.7335, 0.5315], ["O", 0.5576, 0.4072, 0.8704], ["Al", 0.2596, 0.2352, 0.8895], ["O", 0.7478, 0.4819, 0.8701], ["O", 0.014, 0.183, 0.5597], ["Al", 0.9379, 0.8101, 0.7625], ["Al", 0.4799, 0.4401, 0.5572], ["Al", 0.4882, 0.6233, 0.9144], ["Al", 0.3976, 0.6493, 0.7498], ["O", 0.924, 0.6758, 0.7487], ["O", 0.5971, 0.0991, 0.8189], ["Al", 0.0945, 0.503, 0.7208], ["O", 0.4313, 0.8782, 0.4849], ["O", 0.9943, 0.3576, 0.5791], ["O", 0.9334, 0.7152, 0.5857], ["Al", 0.1682, 0.9134, 0.5593], ["Al", 0.5388, 0.35, 0.6465], ["Al", 0.9557, 0.8238, 0.5526], ["O", 0.3879, 0.093, 0.6957], ["O", 0.585, 0.0734, 0.8907], ["O", 0.3549, 0.8519, 0.9932], ["O", 0.1869, 0.5675, 0.6924], ["O", 0.8051, 0.0936, 0.8475], ["O", 0.498, 0.9788, 0.5446], ["Al", 0.6713, 0.1571, 0.7277], ["O", 0.4472, 0.7154, 0.9493], ["O", 0.6445, 0.3344, 0.8134], ["O", 0.5659, 0.2197, 0.751], ["Al", 0.4064, 0.8759, 0.5385], ["Al", 0.4956, 0.0701, 0.5825], ["O", 0.5341, 0.166, 0.4962], ["Al", 0.853, 0.6056, 0.7114], ["O", 0.8836, 0.1942, 0.9184], ["O", 0.5598, 0.6946, 0.5742], ["Al", 0.6191, 0.1754, 0.9215], ["O", 0.3935, 0.6135, 0.6121], ["O", 0.1538, 0.6391, 0.9978], ["O", 0.0962, 0.8153, 0.8742], ["O", 0.6169, 0.1662, 0.5713], ["O", 0.8325, 0.231, 0.5803], ["Al", 0.3479, 0.8066, 0.9443], ["Al", 0.1466, 0.6279, 0.9453], ["O", 0.7961, 0.9495, 0.6606], ["O", 0.5135, 0.6768, 0.87], ["O", 0.4049, 0.4977, 0.8248], ["Al", 0.8493, 0.6725, 0.6224], ["Al", 0.2841, 0.4599, 0.6956], ["O", 0.3694, 0.9066, 0.9132], ["O", 0.3703, 0.332, 0.711], ["O", 0.8722, 0.7433, 0.8781], ["Al", 0.4971, 0.3284, 0.7311], ["O", 0.2056, 0.5009, 0.9496], ["O", 0.5876, 0.5566, 0.9336], ["O", 0.4784, 0.5379, 0.5195], ["O", 0.3034, 0.7481, 0.752], ["Al", 0.3418, 0.2181, 0.685], ["O", 0.8442, 0.9972, 0.9578], ["Al", 0.7513, 0.8883, 0.5754], ["Al", 0.2735, 0.8222, 0.7082], ["Al", 0.5577, 0.6694, 0.8244], ["Al", 0.3317, 0.9157, 0.6238], ["O", 0.4761, 0.3807, 0.7771], ["Al", 0.6138, 0.2377, 0.5282], ["O", 0.1818, 0.2519, 0.847], ["O", 0.0885, 0.793, 0.5548], ["O", 0.2299, 0.1786, 0.7168], ["O", 0.7238, 0.6196, 0.7369], ["Al", 0.9636, 0.2342, 0.6049], ["O", 0.741, 0.7884, 0.6115], ["Al", 0.7112, 0.4725, 0.5969], ["Al", 0.9051, 0.6426, 0.9134], ["O", 0.7482, 0.151, 0.6452], ["Al", 0.6438, 0.6968, 0.614], ["O", 0.8819, 0.8905, 0.7265], ["O", 0.3556, 0.1312, 0.8924], ["O", 0.2834, 0.2033, 0.6389], ["O", 0.8501, 0.5387, 0.8029], ["Al", 0.102, 0.1692, 0.8177], ["O", 0.0604, 0.8375, 0.7775], ["O", 0.3399, 0.3456, 0.897], ["O", 0.8038, 0.5879, 0.9407], ["O", 0.3185, 0.9199, 0.6748], ["Al", 0.5011, 0.0968, 0.6688], ["O", 0.1343, 0.3965, 0.5203], ["O", 0.8975, 0.3145, 0.6529], ["O", 0.9708, 0.5158, 0.7006], ["Al", 0.3244, 0.7663, 0.8041], ["Al", 0.3542, 0.4391, 0.7826], ["Al", 0.6249, 0.6888, 0.7065], ["O", 0.9232, 0.5356, 0.6247], ["O", 0.8488, 0.705, 0.6735], ["O", 0.0206, 0.4289, 0.8345], ["O", 0.2725, 0.8952, 0.5291], ["O", 0.2522, 0.8765, 0.8114], ["O", 0.9394, 0.1252, 0.6998], ["O", 0.4058, 0.8362, 0.5937], ["Al", 0.8863, 0.0321, 0.7364], ["O", 0.7923, 0.4856, 0.6869], ["O", 0.7028, 0.8481, 0.5323], ["Al", 0.8373, 0.3246, 0.544], ["Al", 0.0498, 0.2931, 0.5317], ["Al", 0.294, 0.1404, 0.5911], ["O", 0.7263, 0.3984, 0.9445], ["Al", 0.8013, 0.8358, 0.6893], ["O", 0.7109, 0.9075, 0.8505], ["Al", 0.883, 0.4581, 0.8488], ["Al", 0.3549, 0.4794, 0.6183], ["O", 0.9868, 0.1499, 0.8437], ["O", 0.0738, 0.5229, 0.769], ["O", 0.0082, 0.674, 0.9464], ["O", 0.2353, 0.7408, 0.9307], ["O", 0.023, 0.1365, 0.9783], ["Al", 0.12, 0.8989, 0.6529], ["O", 0.6725, 0.3813, 0.6335], ["O", 0.8402, 0.3266, 0.8497], ["O", 0.4965, 0.658, 0.7173], ["O", 0.3708, 0.5482, 0.9031], ["Al", 0.706, 0.3856, 0.6856], ["Al", 0.1532, 0.9282, 0.7782], ["O", 0.2152, 0.2716, 0.5757], ["O", 0.1543, 0.7931, 0.6831], ["O", 0.2322, 0.033, 0.9574], ["O", 0.9462, 0.102, 0.6263], ["O", 0.116, 0.192, 0.5004], ["O", 0.7373, 0.5982, 0.6112], ["O", 0.7711, 0.0885, 0.7441], ["O", 0.2535, 0.3557, 0.7841], ["Al", 0.736, 0.1465, 0.5938], ["Al", 0.1985, 0.6745, 0.662], ["Al", 0.5408, 0.4389, 0.8193], ["O", 0.65, 0.6354, 0.4945], ["O", 0.705, 0.2514, 0.8945], ["O", 0.8773, 0.8038, 0.8082], ["O", 0.4761, 0.2341, 0.8445], ["Al", 0.1428, 0.3728, 0.8181], ["Al", 0.6806, 0.0342, 0.8511], ["O", 0.0264, 0.6571, 0.8282], ["O", 0.2492, 0.4119, 0.6411], ["O", 0.2003, 0.4851, 0.8432], ["O", 0.7331, 0.2824, 0.5152], ["O", 0.3719, 0.4128, 0.9765], ["Al", 0.9738, 0.5941, 0.7871], ["O", 0.8179, 0.4448, 0.5661], ["Al", 0.7862, 0.2744, 0.944], ["O", 0.8857, 0.9163, 0.5771], ["O", 0.3206, 0.3003, 0.5042], ["O", 0.5743, 0.3911, 0.6962], ["Al", 0.0792, 0.9485, 0.8827]]}, "structure_after_r2scan": {"lattice_angstrom": [[13.113, 0.0, 0.0], [0.0, 13.113, 0.0], [0.0, 0.0, 34.285]], "sites_fractional": [["In", 0.9912, 0.9329, 0.4766], ["In", 0.2209, 0.2374, 0.4605], ["In", 0.0193, 0.492, 0.4907], ["In", 0.2994, 0.7807, 0.4824], ["In", 0.5201, 0.0015, 0.4844], ["In", 0.8009, 0.2746, 0.4616], ["In", 0.5392, 0.533, 0.4639], ["In", 0.7484, 0.7635, 0.4872], ["Sb", 0.1176, 0.394, 0.4241], ["Sb", 0.371, 0.108, 0.4301], ["Sb", 0.1395, 0.8505, 0.429], ["Sb", 0.3809, 0.6355, 0.4275], ["Sb", 0.6367, 0.3741, 0.4236], ["Sb", 0.8995, 0.1046, 0.432], ["Sb", 0.6403, 0.8858, 0.4316], ["Sb", 0.8777, 0.6228, 0.4416], ["In", 0.0022, 0.2504, 0.3812], ["In", 0.2445, 0.9944, 0.3814], ["In", 0.9938, 0.7376, 0.3847], ["In", 0.2585, 0.5083, 0.3803], ["In", 0.4906, 0.241, 0.3832], ["In", 0.7558, 0.006, 0.3816], ["In", 0.5099, 0.7632, 0.3831], ["In", 0.7637, 0.512, 0.3826], ["Sb", 0.125, 0.125, 0.3347], ["Sb", 0.375, 0.375, 0.3347], ["Sb", 0.125, 0.625, 0.3347], ["Sb", 0.375, 0.875, 0.3347], ["Sb", 0.625, 0.125, 0.3347], ["Sb", 0.875, 0.375, 0.3347], ["Sb", 0.625, 0.625, 0.3347], ["Sb", 0.875, 0.875, 0.3347], ["In", 0.0, 0.0, 0.2869], ["In", 0.25, 0.25, 0.2869], ["In", 0.0, 0.5, 0.2869], ["In", 0.25, 0.75, 0.2869], ["In", 0.5, 0.0, 0.2869], ["In", 0.75, 0.25, 0.2869], ["In", 0.5, 0.5, 0.2869], ["In", 0.75, 0.75, 0.2869], ["Sb", 0.125, 0.375, 0.239], ["Sb", 0.375, 0.125, 0.239], ["Sb", 0.125, 0.875, 0.239], ["Sb", 0.375, 0.625, 0.239], ["Sb", 0.625, 0.375, 0.239], ["Sb", 0.875, 0.125, 0.239], ["Sb", 0.625, 0.875, 0.239], ["Sb", 0.875, 0.625, 0.239], ["In", 0.0, 0.25, 0.1912], ["In", 0.25, 0.0, 0.1912], ["In", 0.0, 0.75, 0.1912], ["In", 0.25, 0.5, 0.1912], ["In", 0.5, 0.25, 0.1912], ["In", 0.75, 0.0, 0.1912], ["In", 0.5, 0.75, 0.1912], ["In", 0.75, 0.5, 0.1912], ["Sb", 0.125, 0.125, 0.1434], ["Sb", 0.375, 0.375, 0.1434], ["Sb", 0.125, 0.625, 0.1434], ["Sb", 0.375, 0.875, 0.1434], ["Sb", 0.625, 0.125, 0.1434], ["Sb", 0.875, 0.375, 0.1434], ["Sb", 0.625, 0.625, 0.1434], ["Sb", 0.875, 0.875, 0.1434], ["In", 0.9975, 0.0008, 0.0972], ["In", 0.2572, 0.2426, 0.0954], ["In", 0.9996, 0.5001, 0.0971], ["In", 0.243, 0.7554, 0.0955], ["In", 0.5014, 0.0035, 0.0933], ["In", 0.7314, 0.2654, 0.0969], ["In", 0.5064, 0.4948, 0.0962], ["In", 0.7439, 0.7559, 0.0934], ["Sb", 0.1249, 0.3705, 0.052], ["Sb", 0.3922, 0.1416, 0.0425], ["Sb", 0.1133, 0.8774, 0.0472], ["Sb", 0.3743, 0.6211, 0.055], ["Sb", 0.6309, 0.3923, 0.0413], ["Sb", 0.8572, 0.1271, 0.0592], ["Sb", 0.6273, 0.8856, 0.0404], ["Sb", 0.8674, 0.6137, 0.0479], ["In", 0.9776, 0.2555, 0.0145], ["In", 0.277, 0.9797, 0.0122], ["In", 0.016, 0.7158, 0.0055], ["In", 0.243, 0.5055, 0.0088], ["In", 0.4823, 0.3101, 0.9893], ["In", 0.7421, 0.0422, 0.9984], ["In", 0.4786, 0.7553, 0.0069], ["In", 0.8006, 0.4742, 0.9897], ["O", 0.3225, 0.7128, 0.6763], ["Al", 0.1827, 0.2822, 0.7467], ["Al", 0.2523, 0.0339, 0.7025], ["O", 0.0579, 0.9733, 0.5303], ["Al", 0.3084, 0.5538, 0.8554], ["O", 0.9516, 0.0285, 0.7787], ["O", 0.9676, 0.9353, 0.8522], ["O", 0.5514, 0.0327, 0.6296], ["Al", 0.0961, 0.0995, 0.5393], ["Al", 0.6995, 0.514, 0.9176], ["O", 0.2192, 0.9375, 0.7369], ["Al", 0.2677, 0.9978, 0.8318], ["Al", 0.0356, 0.1159, 0.6648], ["O", 0.2784, 0.6882, 0.8442], ["O", 0.1355, 0.6138, 0.8925], ["O", 0.9854, 0.8962, 0.6448], ["O", 0.0389, 0.03, 0.9198], ["Al", 0.0599, 0.67, 0.5799], ["Al", 0.5794, 0.603, 0.5385], ["O", 0.0163, 0.5602, 0.5504], ["O", 0.9433, 0.5374, 0.8844], ["O", 0.7263, 0.0093, 0.5973], ["O", 0.1616, 0.386, 0.7146], ["Al", 0.9021, 0.4439, 0.6652], ["Al", 0.7245, 0.5958, 0.7904], ["Al", 0.8338, 0.204, 0.6787], ["Al", 0.4665, 0.3155, 0.8867], ["O", 0.3312, 0.5264, 0.746], ["Al", 0.976, 0.7861, 0.8438], ["O", 0.6078, 0.0669, 0.6958], ["O", 0.1332, 0.026, 0.6729], ["O", 0.6728, 0.8038, 0.7039], ["Al", 0.94, 0.4805, 0.58], ["O", 0.4806, 0.2267, 0.6618], ["Al", 0.4219, 0.2305, 0.52], ["O", 0.194, 0.0604, 0.5695], ["O", 0.5098, 0.2561, 0.9308], ["Al", 0.125, 0.1136, 0.9472], ["O", 0.3929, 0.0233, 0.8292], ["Al", 0.9133, 0.0364, 0.8264], ["O", 0.6868, 0.7068, 0.8185], ["O", 0.8676, 0.3264, 0.9813], ["O", 0.6041, 0.4915, 0.5669], ["O", 0.1758, 0.2208, 0.9282], ["O", 0.0704, 0.2329, 0.6402], ["Al", 0.8662, 0.2033, 0.8663], ["O", 0.6933, 0.1728, 0.9634], ["Al", 0.1908, 0.7304, 0.881], ["O", 0.3669, 0.036, 0.6111], ["O", 0.5105, 0.3269, 0.5336], ["O", 0.736, 0.2648, 0.7074], ["Al", 0.1859, 0.2946, 0.6273], ["Al", 0.8909, 0.9703, 0.6254], ["Al", 0.4168, 0.7069, 0.5804], ["O", 0.3855, 0.5068, 0.6708], ["Al", 0.6966, 0.3545, 0.8601], ["O", 0.1432, 0.6489, 0.6169], ["Al", 0.0666, 0.543, 0.8577], ["O", 0.1928, 0.892, 0.6115], ["O", 0.399, 0.1665, 0.5634], ["Al", 0.566, 0.2229, 0.8046], ["O", 0.5684, 0.6647, 0.6565], ["Al", 0.3, 0.0172, 0.9132], ["Al", 0.4326, 0.6333, 0.6665], ["O", 0.2011, 0.9976, 0.8772], ["O", 0.0856, 0.2621, 0.7818], ["Al", 0.7703, 0.7948, 0.8431], ["Al", 0.3149, 0.4472, 0.9309], ["O", 0.4426, 0.7041, 0.795], ["O", 0.9065, 0.8196, 0.505], ["O", 0.924, 0.3364, 0.5063], ["Al", 0.6786, 0.0233, 0.652], ["O", 0.3305, 0.449, 0.5658], ["Al", 0.2469, 0.3647, 0.5431], ["O", 0.5989, 0.5483, 0.8029], ["O", 0.1601, 0.05, 0.8047], ["Al", 0.93, 0.0832, 0.9431], ["Al", 0.469, 0.0994, 0.8572], ["O", 0.4638, 0.4033, 0.6108], ["O", 0.3845, 0.7316, 0.5328], ["O", 0.5533, 0.4065, 0.8702], ["Al", 0.2555, 0.2347, 0.8895], ["O", 0.7437, 0.481, 0.8699], ["O", 0.0083, 0.1799, 0.5605], ["Al", 0.9322, 0.8082, 0.763], ["Al", 0.4731, 0.4382, 0.5584], ["Al", 0.4847, 0.6231, 0.9139], ["Al", 0.391, 0.647, 0.75], ["O", 0.9187, 0.6745, 0.7492], ["O", 0.5922, 0.098, 0.819], ["Al", 0.0883, 0.5011, 0.7212], ["O", 0.4247, 0.8773, 0.4862], ["O", 0.9829, 0.3539, 0.5789], ["O", 0.9273, 0.7114, 0.587], ["Al", 0.1614, 0.9107, 0.5603], ["Al", 0.5317, 0.3455, 0.6471], ["Al", 0.9488, 0.8202, 0.554], ["O", 0.3802, 0.0895, 0.6973], ["O", 0.5799, 0.0728, 0.8907], ["O", 0.3526, 0.8516, 0.9926], ["O", 0.1802, 0.5653, 0.6928], ["O", 0.7994, 0.0925, 0.8475], ["O", 0.4906, 0.978, 0.5459], ["Al", 0.6646, 0.1538, 0.7285], ["O", 0.4435, 0.715, 0.9489], ["O", 0.64, 0.3329, 0.8132], ["O", 0.5592, 0.2172, 0.7514], ["Al", 0.4004, 0.8743, 0.5397], ["Al", 0.4883, 0.0686, 0.5841], ["O", 0.5292, 0.1637, 0.4982], ["Al", 0.8465, 0.603, 0.7122], ["O", 0.8793, 0.1932, 0.9183], ["O", 0.5544, 0.693, 0.5752], ["Al", 0.6149, 0.1749, 0.9212], ["O", 0.3887, 0.611, 0.6129], ["O", 0.1519, 0.6397, 0.997], ["O", 0.0916, 0.8152, 0.8737], ["O", 0.6099, 0.1653, 0.5734], ["O", 0.8257, 0.2274, 0.5821], ["Al", 0.3448, 0.8064, 0.9435], ["Al", 0.1433, 0.6274, 0.9446], ["O", 0.7893, 0.9465, 0.6617], ["O", 0.5107, 0.678, 0.87], ["O", 0.3998, 0.4964, 0.8247], ["Al", 0.8432, 0.669, 0.6236], ["Al", 0.2772, 0.4578, 0.6962], ["O", 0.3676, 0.9073, 0.913], ["O", 0.3628, 0.3291, 0.712], ["O", 0.8683, 0.7426, 0.8781], ["Al", 0.4902, 0.3252, 0.7313], ["O", 0.202, 0.5003, 0.9489], ["O", 0.584, 0.5569, 0.9335], ["O", 0.4735, 0.5343, 0.5198], ["O", 0.2977, 0.7469, 0.7525], ["Al", 0.3349, 0.2147, 0.6862], ["O", 0.8429, 0.9967, 0.9586], ["Al", 0.744, 0.8864, 0.5762], ["Al", 0.2665, 0.8196, 0.7087], ["Al", 0.5527, 0.6687, 0.8242], ["Al", 0.324, 0.9144, 0.6246], ["O", 0.4704, 0.3784, 0.7773], ["Al", 0.6086, 0.236, 0.5301], ["O", 0.1763, 0.2501, 0.8475], ["O", 0.0815, 0.7903, 0.5561], ["O", 0.2228, 0.1757, 0.718], ["O", 0.7184, 0.6176, 0.7378], ["Al", 0.9566, 0.2301, 0.6057], ["O", 0.7347, 0.786, 0.6119], ["Al", 0.7041, 0.4703, 0.5982], ["Al", 0.9012, 0.6418, 0.913], ["O", 0.7416, 0.147, 0.647], ["Al", 0.6381, 0.6946, 0.615], ["O", 0.8763, 0.8884, 0.7273], ["O", 0.3519, 0.1313, 0.8927], ["O", 0.2759, 0.2006, 0.6402], ["O", 0.8457, 0.5374, 0.8033], ["Al", 0.0959, 0.1681, 0.818], ["O", 0.0534, 0.8346, 0.7802], ["O", 0.3361, 0.3448, 0.8967], ["O", 0.8001, 0.587, 0.9406], ["O", 0.3105, 0.9176, 0.6756], ["Al", 0.4937, 0.0925, 0.6705], ["O", 0.1277, 0.3939, 0.5219], ["O", 0.8906, 0.3114, 0.6542], ["O", 0.9634, 0.5131, 0.7019], ["Al", 0.3197, 0.7654, 0.804], ["Al", 0.3485, 0.4368, 0.7828], ["Al", 0.6186, 0.6862, 0.7074], ["O", 0.9167, 0.5321, 0.626], ["O", 0.8425, 0.7025, 0.6745], ["O", 0.0162, 0.4275, 0.8347], ["O", 0.266, 0.8899, 0.5306], ["O", 0.2479, 0.8757, 0.8118], ["O", 0.9326, 0.123, 0.7006], ["O", 0.3993, 0.8347, 0.5952], ["Al", 0.88, 0.0299, 0.737], ["O", 0.785, 0.4822, 0.6879], ["O", 0.6968, 0.8481, 0.5325], ["Al", 0.8332, 0.3219, 0.5462], ["Al", 0.0435, 0.2899, 0.5324], ["Al", 0.2872, 0.1391, 0.5921], ["O", 0.7217, 0.3979, 0.944], ["Al", 0.7951, 0.833, 0.6903], ["O", 0.706, 0.906, 0.8515], ["Al", 0.879, 0.4569, 0.8488], ["Al", 0.3482, 0.4772, 0.6193], ["O", 0.981, 0.1488, 0.8441], ["O", 0.0697, 0.5221, 0.7694], ["O", 0.005, 0.6724, 0.9461], ["O", 0.2317, 0.741, 0.9301], ["O", 0.0202, 0.1366, 0.978], ["Al", 0.1122, 0.8959, 0.6538], ["O", 0.6653, 0.3777, 0.6341], ["O", 0.8358, 0.3257, 0.8496], ["O", 0.4911, 0.6531, 0.7182], ["O", 0.3674, 0.5483, 0.9026], ["Al", 0.6988, 0.3824, 0.6862], ["Al", 0.1461, 0.9257, 0.7792], ["O", 0.2094, 0.2692, 0.577], ["O", 0.1474, 0.7899, 0.6836], ["O", 0.2298, 0.0331, 0.9571], ["O", 0.9402, 0.098, 0.6271], ["O", 0.111, 0.1905, 0.5013], ["O", 0.7308, 0.5954, 0.613], ["O", 0.7649, 0.0861, 0.7449], ["O", 0.2484, 0.3527, 0.7847], ["Al", 0.7289, 0.1439, 0.5957], ["Al", 0.1928, 0.672, 0.6625], ["Al", 0.5354, 0.4373, 0.8191], ["O", 0.6465, 0.6314, 0.4962], ["O", 0.7009, 0.251, 0.8943], ["O", 0.8709, 0.8031, 0.8085], ["O", 0.4721, 0.2336, 0.8446], ["Al", 0.1379, 0.3709, 0.8185], ["Al", 0.6752, 0.0325, 0.8511], ["O", 0.0208, 0.6558, 0.8282], ["O", 0.2423, 0.4097, 0.6419], ["O", 0.1958, 0.4832, 0.8436], ["O", 0.7286, 0.2796, 0.5173], ["O", 0.3697, 0.4137, 0.9759], ["Al", 0.9692, 0.5926, 0.7871], ["O", 0.8103, 0.443, 0.5672], ["Al", 0.7817, 0.274, 0.9435], ["O", 0.8786, 0.913, 0.5782], ["O", 0.3151, 0.2985, 0.5056], ["O", 0.5671, 0.3879, 0.6967], ["Al", 0.0747, 0.9479, 0.8823]]}, "definitions": "The barrier for holes is the channel's valence edge less the insulator's, and that for electrons is the insulator's conduction edge less the channel's. By our own rule, the glass's valence edge passes over one filled level for every 20 anions, which in oxides usually puts it 0.2 to 0.7 eV under the highest, and with nitrogen can put it further. Its conduction edge passes over up to as many empty levels that are spread over fewer than ten atoms.", "notes_on_the_results": {"caveats": ["The channel has next to no gap in this calculation, and any that the real one has would lower the barrier for electrons."]}, "run_times": ["r²SCAN and HSE06 on the channel's crystal in our DFT code (8 atoms): 59 s on 16 vCPUs (AMD EPYC).", "melt, quench and vibrations of the glass with PET-MAD, 6 runs (125 atoms): 1,840 to 2,189 s each on 4 vCPUs (Intel Xeon).", "r²SCAN relaxation of the glass in our DFT code, 6 runs (125 atoms): 111 to 282 s each on 16 vCPUs (AMD EPYC, Intel Xeon).", "levels of the glass in our DFT code, once with HSE06 and twice with dielectric-dependent PBE0, 6 runs (125 atoms): 141 to 354 s each on 16 vCPUs (AMD EPYC, Intel Xeon).", "melt and quench of the insulator on the channel with PET-MAD, 10 runs (315 atoms): 765 to 2,142 s each on 16 vCPUs (AMD EPYC, Intel Xeon).", "r²SCAN relaxation of the stack in our DFT code, 10 runs (315 atoms): 321 to 1,099 s each on 16 vCPUs (AMD EPYC, Intel Xeon)."]}